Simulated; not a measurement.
{"formula": "Hf6GaSn2", "space_group": "P-62m", "property": "relaxed structure and formation energy", "method": {"name": "r²SCAN", "program": "dft", "known_error": "On alloys and other crystals with few anions or none in our tests, it missed measured formation enthalpies by 0.05 eV per atom and volumes by 1.5% on average. Its competing phases and elements may have used any of our builds. Put on one zero, their energies agreed within 0.13 meV per atom in nine of ten, but about one magnetic run in fifty ended in another state."}, "notes": ["A learned potential took the relaxation's first steps, and DFT finished it. No distortion of lower symmetry was looked for, except any that an order of spins or orbitals brings, so the crystal may be unstable against one.", "The values with spin–orbit coupling rest on a further run, with no atom moved. All the others leave it out.", "The hull is built from a list of measured and predicted phases of these elements, in the same method. Most of those were relaxed by a learned potential and then loosely by DFT, which in a few left the potential's cell as it was.", "In our tests the cohesive energies of 22 transition metals missed by 0.4 eV per atom on average, and a compound carries its elements' errors in proportion.", "The states at the Fermi level are averaged over about 0.1 eV.", "A label such as Hf1 counts that element's sites, in the structure's order.", "The formation energy is relative to hcp Hf, α-Ga and grey Sn.", "Our list of phases has no other structure of this formula, so none was compared.", "r²SCAN puts grey tin, the reference for Sn, about 0.1 eV per atom too far below white tin, the metal (against the real difference in Mehl et al., arXiv:2010.07168). So a metal's formation energy can be about 0.1 eV too high for each Sn atom, as our fit to measured intermetallics also finds, with a wide scatter. That changes its energy above the hull only where elemental Sn is a competing phase."], "values": {"formation_energy_eV_per_atom": -0.442, "energy_above_hull_meV_per_atom": 0, "cohesive_energy_eV_per_atom": 5.72, "band_gap_eV": 0.0, "states_at_fermi_level_per_eV_per_atom": 0.49, "unenhanced_sommerfeld_coefficient_mJ_per_K2_per_mol_of_atoms": 1.15, "density_g_per_cm3": 11.95, "volume_Å3_per_atom": 21.29, "magnetic_order": "none", "formation_energy_with_spin_orbit_eV_per_atom": -0.443, "band_gap_with_spin_orbit_eV": 0.0, "states_at_fermi_level_with_spin_orbit_per_eV_per_atom": 0.5, "dimensions_of_bonding": 3, "is_polar": false, "nearest_neighbours_Å": {"Hf–Ga": 2.67, "Hf–Sn": 2.93}, "neighbours": {"Hf1": "4 Sn at 3.01 Å, 1 Ga at 3.02 Å and 8 Hf (4 at 3.26, 2 at 3.32 and 2 at 3.80 Å)", "Hf2": "2 Ga at 2.67 Å, 2 Sn at 2.93 Å and 10 Hf (8 at 3.25 to 3.32 and 2 at 3.80 Å)", "Ga": "9 Hf (6 at 2.67 and 3 at 3.02 Å) [tricapped trigonal prism]", "Sn": "9 Hf (3 at 2.93 and 6 at 3.01 Å)"}, "shortest_distances_of_other_pairs_Å": {"Ga–Ga": 3.8, "Sn–Sn": 3.8}, "lowest_mixture_of_other_formulas": [{"formula": "Hf5GaSn2", "space_group": "I4/mcm", "share_of_atoms": 0.889, "formation_energy_eV_per_atom": -0.483, "structure_is_from": "our own calculations"}, {"formula": "Hf", "share_of_atoms": 0.111}], "energy_above_that_mixture_meV_per_atom": -12}, "structure": {"cell": {"a": 7.63, "c": 3.799}, "sites": [["Hf", "3f", 0.3963, 0, 0], ["Hf", "3g", 0.7537, 0, 0.5], ["Ga", "1a", 0, 0, 0], ["Sn", "2d", "1/3", "2/3", 0.5]], "relaxed_in": "r²SCAN", "before_relaxation": {"source": "a calculated one from the Alexandria database", "space_group": "P-62m", "cell": {"a": 7.668, "c": 3.809}, "sites": [["Hf", "3f", 0.3951, 0, 0], ["Hf", "3g", 0.753, 0, 0.5], ["Ga", "1a", 0, 0, 0], ["Sn", "2d", "1/3", "2/3", 0.5]]}}, "notes_on_the_results": {"notes": ["The relaxed crystal is itself among the listed phases, one from OQMD.", "No lower state came from starting with parallel spins."]}, "run_times": {"relaxation_and_ground_state": ["The learned potential PET-MAD, first guess at the structure, which DFT may not use (9 atoms): 16 s on 4 vCPUs (AMD EPYC).", "r²SCAN single point, 5 runs (9 atoms): from 8 s (225 k-points, light settings) to 49 s (225 k-points, spin-polarised, light settings) on 4 vCPUs, summing to 99 s.", "r²SCAN relaxation (9 atoms, 250 k-points, 6 steps): 26 s on 4 vCPUs (AMD EPYC).", "r²SCAN single point with band energies (9 atoms, 275 k-points, bands at 128 k-points): 26 s on 16 vCPUs (Intel Xeon).", "r²SCAN single point with density of states (9 atoms, 128 k-points, 1,024-point k-mesh for the density of states): 65 s on 4 vCPUs (Intel Xeon).", "r²SCAN+SOC single point with density of states (9 atoms, 128 k-points, 1,024-point k-mesh for the density of states): 49 s on 16 vCPUs (Intel Xeon).", "Together these used 34 vCPU-minutes."]}}